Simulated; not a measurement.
{"series": "Capture at the levels of Hg_Ti in rutile TiO₂", "what_changes": "the charge", "about": "These values are gathered from the members' own records, and the series may have further members that aren't given here. A pair of members is compared in the methods that have both. The methods disagree on it if two put it in opposite orders, each by more than any stated margin, and it's otherwise too close to tell if one is within that margin. Signs are counted likewise. A percentage is null where the mean size is within the margin. Agreement between methods doesn't show that they're right.", "quantities": [{"quantity": "the level above the valence band, in eV", "methods_and_checks": ["DFT, in supercells of 120 to 224 sites, with the screened hybrid HSE06, r²SCAN with 1/ε∞ of exact exchange (DD-r²SCAN), the middle-range hybrid HISS and plain r²SCAN. Each has its own band edges and its own curves, along the line between the two charges' minima. A small v is a vacancy. HSE06's levels passed their lab check, missing 55 measured ones, mostly in Si, Ge and GaN, by 0.13 eV on average (10% of the gap), while HISS's and r²SCAN's failed it. HSE06's differences within a host missed by 0.14 eV, nearly their own mean size, its only three in oxides were about 0.4 eV too shallow, and no gate oxide or silicon nitride was checked."], "members": [{"member": "(+2/+1)", "note": "+1 is never the stable charge. Its own record has further notes.", "HSE06": 0.91, "DD-r²SCAN": 0.95, "HISS": 1.3, "r²SCAN": 0.41}, {"member": "(+1/0)", "note": "+1 is never the stable charge. 0 is never the stable charge. Its own record has further notes.", "DD-r²SCAN": 0.93, "HISS": 1.29, "r²SCAN": 0.36}, {"member": "(-1/-2)", "note": "-1 is never the stable charge. Its own record has further notes.", "DD-r²SCAN": 0.83, "HISS": 1.14, "r²SCAN": 0.29}]}, {"quantity": "the mean of the two charges' relaxation energies, in eV", "methods_and_checks": ["DFT, in supercells of 120 to 224 sites, with the screened hybrid HSE06, r²SCAN with 1/ε∞ of exact exchange (DD-r²SCAN), the middle-range hybrid HISS and plain r²SCAN. Each has its own band edges and its own curves, along the line between the two charges' minima. A small v is a vacancy. These missed their lab check: 20 in HSE06, mostly in GaN, were too large by 0.17 eV on average (53% of their mean), as an offset and not a factor, though changes within a host were good to 28%."], "members": [{"member": "(+2/+1)", "note": "+1 is never the stable charge. Its own record has further notes.", "HSE06": 1.01, "DD-r²SCAN": 0.96, "HISS": 1.15, "r²SCAN": 0.78}, {"member": "(+1/0)", "note": "+1 is never the stable charge. 0 is never the stable charge. Its own record has further notes. r²SCAN's rests on an extended curve.", "HISS": 1.03, "r²SCAN": 0.75}, {"member": "(-1/-2)", "note": "-1 is never the stable charge. Its own record has further notes. r²SCAN's rests on an extended curve.", "HSE06": 0.89, "DD-r²SCAN": 0.86, "HISS": 1.04, "r²SCAN": 0.72}]}, {"quantity": "the classical barrier to capturing an electron, in eV, where the level is in the gap and the curves give one under 2.5", "methods_and_checks": ["DFT, in supercells of 120 to 224 sites, with the screened hybrid HSE06, r²SCAN with 1/ε∞ of exact exchange (DD-r²SCAN), the middle-range hybrid HISS and plain r²SCAN. Each has its own band edges and its own curves, along the line between the two charges' minima. A small v is a vacancy. These missed their lab check: half of 16 in HSE06 were 0.12 to 2.3 eV where the measured activation energy is under 0.09, so a high one doesn't show that the real capture is slow."], "members": [{"member": "(+2/+1)", "note": "+1 is never the stable charge. Its own record has further notes."}, {"member": "(+1/0)", "note": "+1 is never the stable charge. 0 is never the stable charge. Its own record has further notes."}, {"member": "(-1/-2)", "note": "-1 is never the stable charge. Its own record has further notes."}]}, {"quantity": "the classical barrier to capturing a hole, in eV, where the level is in the gap and the curves give one under 2.5", "methods_and_checks": ["DFT, in supercells of 120 to 224 sites, with the screened hybrid HSE06, r²SCAN with 1/ε∞ of exact exchange (DD-r²SCAN), the middle-range hybrid HISS and plain r²SCAN. Each has its own band edges and its own curves, along the line between the two charges' minima. A small v is a vacancy. These missed their lab check: half of 16 in HSE06 were 0.12 to 2.3 eV where the measured activation energy is under 0.09, so a high one doesn't show that the real capture is slow."], "members": [{"member": "(+2/+1)", "note": "+1 is never the stable charge. Its own record has further notes. DD-r²SCAN's rests on an extended curve.", "HSE06": 0.0, "DD-r²SCAN": 0.0, "HISS": 0.01, "r²SCAN": 0.04}, {"member": "(+1/0)", "note": "+1 is never the stable charge. 0 is never the stable charge. Its own record has further notes. DD-r²SCAN's rests on an extended curve.", "HSE06": 0.0, "DD-r²SCAN": 0.0, "HISS": 0.03, "r²SCAN": 0.05}, {"member": "(-1/-2)", "note": "-1 is never the stable charge. Its own record has further notes. HISS's rests on an extended curve.", "HSE06": 0.0, "DD-r²SCAN": 0.0, "HISS": 0.01, "r²SCAN": 0.06}], "agreement": {"margin": 0.03, "all methods": {"on_each_member's_sign": {"agree": 0, "disagree": 0, "too_close_to_tell": 3}, "on_each_pair's_order": {"agree": 0, "disagree": 0, "too_close_to_tell": 3}}, "DD-r²SCAN against HSE06": {"on_each_member's_sign": {"agree": 0, "disagree": 0, "too_close_to_tell": 3}, "on_each_pair's_order": {"agree": 0, "disagree": 0, "too_close_to_tell": 3}, "mean_difference": 0.0, "mean_absolute_difference_as_percent_of_the_mean_size": null, "mean_absolute_difference_in_changes_between_members_as_percent_of_their_mean_size": null}, "HISS against HSE06": {"on_each_member's_sign": {"agree": 0, "disagree": 0, "too_close_to_tell": 3}, "on_each_pair's_order": {"agree": 0, "disagree": 0, "too_close_to_tell": 3}, "mean_difference": 0.0167, "mean_absolute_difference_as_percent_of_the_mean_size": null, "mean_absolute_difference_in_changes_between_members_as_percent_of_their_mean_size": null}, "r²SCAN against HSE06": {"on_each_member's_sign": {"agree": 0, "disagree": 0, "too_close_to_tell": 3}, "on_each_pair's_order": {"agree": 0, "disagree": 0, "too_close_to_tell": 3}, "mean_difference": 0.05, "mean_absolute_difference_as_percent_of_the_mean_size": null, "mean_absolute_difference_in_changes_between_members_as_percent_of_their_mean_size": null}}}]}